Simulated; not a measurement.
{"formula": "SrCoF4", "space_group": "I4_1/a", "property": "electronic permittivity and Born charges", "method": {"name": "HSE06 perturbation theory, with the ions held, on the structure from r²SCAN+U (U = 2.3 eV on Co), in its magnetic order", "program": "dft", "known_error": "In our tests of HSE06 on 15 magnetic insulators, beside four in which it gave no value or didn't finish, the electronic permittivity was typically 6% from the measured one, and no crystal's mean error was much over 10%, except in two compounds of Eu, whose values were 20 and 51% too high."}, "notes": ["The indices and the reflectance, at normal incidence, hold well below the gap and above the vibrations, and the polarisability is by Clausius and Mossotti's relation. A single permittivity is a mean over directions, and the single index and the reflectance follow from the mean electronic permittivity. The principal indices are listed lowest first, and the birefringence is their spread.", "Tensors have x along a and y in the plane of a and b, and a Born tensor is that of the atom at its site's listed position, with a row for each direction of the field.", "The structure's stability wasn't tested in HSE06.", "The remaining notes are on the crystal's structure and ground state.", "In our tests on five chlorides and bromides, the gap in r²SCAN with a U was up to 1.5 eV too narrow. We have tested no fluoride, whose gap may be several eV too narrow.", "r²SCAN+U can choose the wrong magnetic order, or give one to a crystal that really has none."], "caution": "The crystal's structure or ground state is in some doubt; see the notes after the results.", "structure": {"origin_choice": 2, "cell": {"a": 5.464, "c": 11.523}, "sites": [["Sr", "4a", 0, 0.25, 0.125], ["Co", "4b", 0, 0.25, 0.625], ["F", "16f", 0.175, -0.0021, 0.2856]], "relaxed_in": "r²SCAN+U (U = 2.3 eV on Co)", "starting_structure": "a calculated one from the Alexandria database"}, "values": {"electronic_permittivity": 2.2, "refractive_index": 1.48, "principal_refractive_indices": [1.483, 1.485, 1.485], "birefringence": 0.002, "reflectance_below_the_gap": 0.038, "electronic_polarisability_Å3_per_formula_unit": 5.87, "electronic_permittivity_tensor": [[2.2, 0, 0], [0, 2.2, 0], [0, 0, 2.2]], "born_charges_e": [{"site": "Sr", "mean": 2.46, "tensor": [[2.45, 0.04, 0], [-0.04, 2.45, 0], [0, 0, 2.48]]}, {"site": "Co", "mean": 2.14, "tensor": [[2.18, -0.04, 0], [0.04, 2.18, 0], [0, 0, 2.07]]}, {"site": "F", "mean": -1.15, "tensor": [[-1.1, -0.24, 0.02], [-0.23, -1.21, 0.23], [0.02, 0.24, -1.14]]}]}, "measured": ["Measured on SrCoF4 (phase not stated): refractive index 1.477 (at 589 nm, least principal value).", "Measured on SrCoF4 (phase not stated): refractive index 1.492 (at 589 nm, middle principal value)."], "ground_state": {"method": "r²SCAN+U", "program": "dft", "energy_above_hull_meV_per_atom": 37, "magnetic_order": "antiferromagnetic"}, "notes_on_the_results": {"notes": ["The remaining notes are on the crystal's structure and ground state.", "Another structure of this formula, one built by analogy with a form of BaCoF₄, in space group Cmc2_1, lies 9 meV per atom below the crystal."]}, "run_times": {"this_property": ["HSE06 single point (12 atoms, 16 k-points, spin-polarised): 42 s on 16 vCPUs (AMD EPYC).", "HSE06 DFPT permittivity and Born charges with their ground state (12 atoms, 16 k-points, further k-points of its own for the field's response, spin-polarised): 1.7 min on 16 vCPUs (AMD EPYC).", "Together these used 38 vCPU-minutes."]}}